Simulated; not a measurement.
{"formula": "LaYRu4", "space_group": "R3m", "property": "magnetic ground state among collinear orders", "method": {"name": "r²SCAN", "program": "dft", "known_error": "On metals with no moment on V to Ni or in an f shell in our tests, it told rightly whether a magnet has a net moment or is an antiferromagnet in 4 of 7, gave moments to 7 of 18 that have no magnetic order, and made weak magnets' moments several times too large. Its competing phases and elements may have used any of our builds. Put on one zero, their energies agreed within 0.13 meV per atom in nine of ten, but about one magnetic run in fifty ended in another state."}, "notes": ["The moments are spins alone, and a site's is that within a sphere whose radius is about 0.4 of its atom's shortest bond.", "A label such as Ru2 counts that element's sites, in the structure's order."], "caution": "Some of these results are doubtful; see the notes after them.", "values": {"magnetic_order": "antiferromagnetic", "kind_of_order_is_decided_in_this_method": false, "net_moment_μB_per_formula_unit": 0.0, "site_moments_μB": {"Ru2": [0.23, -0.23], "Ru1": [0.06, -0.06]}, "list_of_orders": [{"order": "parallel spins", "energy_meV_per_magnetic_atom": 0}, {"order": "the ground state's order (spins opposed in half of the Ru–Ru pairs at 4.66 Å)", "energy_meV_per_magnetic_atom": 1.5}, {"order": "no moments", "energy_meV_per_magnetic_atom": 5.2}]}, "structure": {"cell": {"a": 5.398, "c": 13.108}, "sites": [["La", "3a", 0, 0, 0], ["Y", "3a", 0, 0, 0.2511], ["Ru", "3a", 0, 0, 0.638], ["Ru", "9b", 0.1611, 0.8389, 0.4612]], "relaxed_in": "r²SCAN", "starting_structure": "a calculated one from the Alexandria database"}, "ground_state": {"method": "r²SCAN", "program": "dft", "energy_above_hull_meV_per_atom": 77}, "notes_on_the_results": {"notes": ["By their coarse meshes of k-points, the list's energies can be several meV off.", "The crystal's relaxation began in space group F-43m with 6 atoms in the primitive cell, and didn't keep that symmetry.", "The magnetic order is undecided, since the lowest states are too close to rank with confidence. One of them has a net moment of 0.6 μB per formula unit, and the values are for another. Spins are parallel out to 2.79 Å, and opposed in all of the Ru2–Ru2 pairs at 4.64 Å and in none at 4.68 Å. The spins form alternating (001) layers, 4.4 Å apart. In the usual cubic axes of the undistorted crystal, they are (111) layers. DFT often gives a metal weak moments that the real one lacks, so this one's may not be real.", "This is the lowest state found from eight collinear starts. The list's distances and energies, per magnetic atom, are from rougher runs with fewer k-points, on the structure relaxed from parallel spins. With the two compared states relaxed and with the full k-points, this state lies 1.1 meV per magnetic atom below parallel spins. The atoms that count as magnetic here are 3/4 of the Ru."]}}